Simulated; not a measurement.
{"formula": "Sn", "space_group": "P6/mmm", "property": "optical response and colour of a metal", "method": {"name": "r²SCAN", "program": "dft", "known_error": "In our tests on 21 metals, its reflectance near 633 nm missed the measured one by 4 percentage points in the median, but by 19 to 28 in copper, TiN and AuAl₂, and in an earlier test by 38 in VN."}, "notes": ["The spectrum is that of independent particles, without local fields or spin–orbit coupling. The free electrons' damping isn't calculated, but taken as 0.1 eV. The transitions between bands are smeared by 0.1 eV, and their lifetimes, which would smooth peaks and dips, are left out.", "A reflectance is a flat surface's at normal incidence, and the colour is that of its mirror reflection in daylight. They and ε are means over polarisations. The film is free-standing and has that mean ε, and the sunlight is AM1.5G. The sphere is far smaller than the wavelength, and a value for a range is a mean over photon energy. The dip is the lowest clear local minimum from 390 to 750 nm, and its place is only rough.", "The lowest plasmon is taken as the first energy at which ε₁ rises through zero with an ε₂ under 2, or under 5 if that zero is sharp. The strongest peak of energy loss can lie far higher. Over 8 eV ε₁ often grazes zero, so the plasmon can be many eV wide, and another zero could have counted. Its energy hasn't been tested against measurement.", "The remaining notes are on the crystal's structure and ground state.", "r²SCAN puts grey tin, the reference for Sn, about 0.1 eV per atom too far below white tin, the metal (against the real difference in Mehl et al., arXiv:2010.07168). So a metal's formation energy can be about 0.1 eV too high for each Sn atom, as our fit to measured intermetallics also finds, with a wide scatter. That changes its energy above the hull only where elemental Sn is a competing phase."], "caution": "The crystal's structure or ground state is in some doubt; see the notes after the results.", "structure": {"cell": {"a": 3.241, "c": 3.025}, "sites": [["Sn", "1a", 0, 0, 0]], "relaxed_in": "r²SCAN", "starting_structure": "a calculated one from the Open Quantum Materials Database"}, "values": {"unscreened_plasma_energy_of_free_electrons_eV": 10.33, "least_unscreened_plasma_energy_over_polarisations_eV": 10.07, "polarisation_of_plasmon_and_onset": "none, as they are those of the mean ε", "lowest_plasmon_eV": 13.6, "interband_onset_eV": null, "reflectance_percent": {"450 nm": 88, "550 nm": 87, "633 nm": 81, "650 nm": 79}, "permittivity_at_633_nm": {"ε1": -34, "ε2": 38}, "dip_in_reflectance": {"wavelength_nm": 660, "reflectance_percent": 78}, "interband_ε2": {"0.5 eV": 9.2, "0.75 eV": 5.3, "1 eV": 5.9, "1.25 eV": 24, "1.5 eV": 66, "2 eV": 36, "3 eV": 5.6, "5 eV": 5.1}, "plasmonic_quality_−ε1/ε2_at_633_nm": 0.9, "colour_CIELAB": {"L*": 94, "a*": -2, "b*": -2, "C*": 2}, "sunlight_absorbed_by_an_opaque_piece_percent": 15, "daylight_through_a_10_nm_film_percent": 10, "width_of_hyperbolic_range_eV": 0.0, "absorption_of_a_small_sphere_in_water_um2_per_um3": {"400 to 700 nm": 4.1, "700 to 1350 nm": 2.0}, "mean_interband_ε2_from_800_to_2500_nm": 22}, "ground_state": {"method": "r²SCAN", "program": "dft", "energy_above_hull_meV_per_atom": 136, "magnetic_order": "none"}, "notes_on_the_results": {"notes": ["The free electrons' plasma energy is 10.33 eV (10.5 across c and 10.1 along c). With the transitions between bands, the lowest plasmon lies at 13.60 eV, where the mean ε₁ rises through zero and ε₂, with the free electrons' part, is 0.17.", "Up to 8 eV, the mean ε₂ of the transitions between bands has local peaks of 69 at 1.5 eV and 6.3 at 5.2 eV. It is already over 1 at 0.3 eV, the lowest energy that is looked at, so no onset is given. A clear window, in which it stays under 1 just above the plasmon, is looked for only where the plasmon lies under 5 eV.", "At 633 nm, by axis, ε is −28 + 47i across c and −47 + 22i along c. Depending on the polarisation, it reflects 77% across c and 89% along c, a contrast of 12 points.", "Between 0.5 and 5 eV, a small sphere of it in water absorbs with its most prominent peak at 4.47 eV, where its cross-section for each volume is 209 μm² per μm³ and ε is −3.5 + 1.1i for the polarisation that absorbs most. The sphere's plasmon needs ε₁ near −3.5 and a small ε₂.", "From 1.23 eV to 1.39 eV, ε₁ is negative for one polarisation and positive for another. But to count as hyperbolic it has to be larger in size than ε₂ in both, and no such range is 0.05 eV wide. Within that stretch it comes nearest at 1.28 eV, where ε is −15 + 33i across c and 15 + 44i along c.", "The remaining notes are on the crystal's structure and ground state.", "The crystal's relaxation began in space group Cmce with 4 atoms in the primitive cell, and ended within 0.03 Å of the higher symmetry of space group P6/mmm.", "Another structure of this formula, a measured one (COD 9008568) in space group Fd-3m, lies 135 meV per atom below the crystal."]}, "run_times": {"this_property": ["r²SCAN single point with independent-particle optics (1 atom, 2,366 k-points, 17 bands, k·p interpolation between the k-points): 26 s on 4 vCPUs (Intel Xeon)."]}}